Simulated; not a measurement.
{"material": "amorphous P₂Si₂O₉ on Si", "family": "amorphous insulators on silicon, germanium and other cubic channels", "design": {"channel": "Si", "host": "P", "guest": "Si", "share": 0.5, "nitrogen": 0}, "what": "one periodic stack of amorphous P₂Si₂O₉ and Si(001), with two interfaces", "formula": "O106P20Si108", "method": "A stack is periodic, with two abrupt interfaces on Si(001), and has no native oxide, interlayer, hydrogen or fixed charge. The insulator has just enough extra anions to take the electrons of the faces' cut bonds. The insulator was melted and quenched between the faces by the learned potential PET-MAD, with every mass set to 25 u, under restraints that keep the channel whole, its back bonds free of anions, the anions apart and the film unpolarised. Then r²SCAN relaxed it for up to about eight steps at one k-point, with the channel's inner planes held, and lined up the two sides by the potentials at their atoms. The insulator's edges are medians over 6 cells of the glass alone, which PET-MAD quenched and r²SCAN relaxed. They are from PBE0 with 1/ε∞ of exact exchange, in one snapshot of PET-MAD's zero-point and 300 K vibrations. The channel's edges are HSE06's at r²SCAN's lattice, with the valence edge raised as spin–orbit coupling raises r²SCAN's. The code is our DFT code, but for the channel's lattice and spin–orbit shift and the glass's ε∞, which are VASP's.", "check_against_measurements": {"summary": "This method failed its check, against internal photoemission from one group on 12 channels and photoemission from seven groups on silicon. Between channels, a change in the insulator's conduction edge over the channel's valence edge was 0.68 eV off (root mean square), where 0.5 was allowed and predicting no change gives 0.70. A change of insulator was 0.69 eV off for electrons, against 0.64, and 0.87 for holes, against 0.92. Without silica, both were about twice as far off as predicting no change. Against internal photoemission, the conduction edges of insulators other than silica lay 0.5 eV too low on silicon, on average, and 0.5 eV too high on germanium. Barriers for holes were 0.7 eV too high on average, and Al₂O₃'s and HfO₂'s on silicon 0.9 to 2.3 eV too high. Nine of the alloy channels weren't compared, SiGe among them. The channel's gap, which the barrier for electrons subtracts, is unchecked, as are the density, the permittivity and the bonds.", "properties": {}}, "caveats": ["The potential feels no long-range field, and it sets where the ions near the interface end up, and so the interface's dipole. Melting eight pairs again in r²SCAN moved their mean barriers by up to 0.7 eV, and the standard errors leave that out.", "A stack has a gap if r²SCAN gives it over 0.3 eV at its one k-point. The others are averaged in, and the mean is unsound if they are the majority.", "By our own rule, a cell is partly crystallised if its cations' strongest Bragg peak is over half a perfect crystal's. Glassy ones have 0.15 to 0.4 of it, and some lie between.", "The hybrid's gaps of these glasses can miss those of real films by about 2 eV either way. Silica's is 9.9 eV against a measured 8.9 (Afanas'ev and Stesmans, 2000)."], "against_photoemission": "This very pair wasn't compared. In the check's Si₀.₆Hf₀.₄O₂ on Si, the insulator's conduction edge over the channel's valence edge is 0.28 eV above one group's measured value, and the barrier for holes is 1.22 eV above one group's measured value. In the check's SiO₂ on Si, the insulator's conduction edge over the channel's valence edge is 0.11 eV below the median of 3 series of measurements (whose values span 0.2 eV), and the barrier for holes is 1.13 eV above the median of 5 series of measurements (whose values span 0.5 eV). This design may miss by another amount.", "this_stack": {"electron_barrier_ev": 1.576, "hole_barrier_ev": 6.51, "r2scan_gap_at_one_k_point_ev": 0.988}, "mean_of_all_stacks": {"electron_barrier_ev": 2.805, "hole_barrier_ev": 5.279, "percent_with_a_gap": 60.0}, "partly_crystallised": false, "strongest_bragg_peak_of_the_cations": 0.244, "mean_atom_of_the_channel_faces": {"bonds_to_insulator_anions": 2.125, "bonds_to_insulator_cations": 0.0, "bonds_along_the_face": 0.0, "share_with_under_four_bonds": 0.0}, "largest_force_left_ev_angstrom": 0.08, "quench_ps": 13.8, "structure_from_learned_potential": {"lattice_angstrom": [[10.88, 0.0, 0.0], [0.0, 10.88, 0.0], [0.0, 0.0, 34.732]], "sites_fractional": [["Si", 0.0218, 0.0364, 0.393], ["Si", 0.2346, 0.2305, 0.3891], ["Si", 0.9809, 0.4763, 0.3923], ["Si", 0.2698, 0.7636, 0.3927], ["Si", 0.4724, 0.9684, 0.3918], ["Si", 0.7773, 0.2732, 0.3896], ["Si", 0.5227, 0.5226, 0.3902], ["Si", 0.7163, 0.7459, 0.4068], ["Si", 0.1258, 0.3762, 0.3519], ["Si", 0.3752, 0.1183, 0.3522], ["Si", 0.1206, 0.8753, 0.3566], ["Si", 0.3769, 0.6261, 0.3518], ["Si", 0.6291, 0.3779, 0.3526], ["Si", 0.8784, 0.1283, 0.3509], ["Si", 0.6247, 0.8662, 0.3557], ["Si", 0.8638, 0.6318, 0.3598], ["Si", 0.0022, 0.2519, 0.3121], ["Si", 0.2459, 0.9957, 0.3139], ["Si", 0.9953, 0.7476, 0.317], ["Si", 0.2507, 0.5012, 0.3134], ["Si", 0.5016, 0.2491, 0.3145], ["Si", 0.7478, 0.9972, 0.3153], ["Si", 0.5017, 0.7508, 0.3132], ["Si", 0.7537, 0.5058, 0.3146], ["Si", 0.125, 0.125, 0.2741], ["Si", 0.375, 0.375, 0.2741], ["Si", 0.125, 0.625, 0.2741], ["Si", 0.375, 0.875, 0.2741], ["Si", 0.625, 0.125, 0.2741], ["Si", 0.875, 0.375, 0.2741], ["Si", 0.625, 0.625, 0.2741], ["Si", 0.875, 0.875, 0.2741], ["Si", 0.0, 0.0, 0.2349], ["Si", 0.25, 0.25, 0.2349], ["Si", 0.0, 0.5, 0.2349], ["Si", 0.25, 0.75, 0.2349], ["Si", 0.5, 0.0, 0.2349], ["Si", 0.75, 0.25, 0.2349], ["Si", 0.5, 0.5, 0.2349], ["Si", 0.75, 0.75, 0.2349], ["Si", 0.125, 0.375, 0.1958], ["Si", 0.375, 0.125, 0.1958], ["Si", 0.125, 0.875, 0.1958], ["Si", 0.375, 0.625, 0.1958], ["Si", 0.625, 0.375, 0.1958], ["Si", 0.875, 0.125, 0.1958], ["Si", 0.625, 0.875, 0.1958], ["Si", 0.875, 0.625, 0.1958], ["Si", 0.0, 0.25, 0.1566], ["Si", 0.25, 0.0, 0.1566], ["Si", 0.0, 0.75, 0.1566], ["Si", 0.25, 0.5, 0.1566], ["Si", 0.5, 0.25, 0.1566], ["Si", 0.75, 0.0, 0.1566], ["Si", 0.5, 0.75, 0.1566], ["Si", 0.75, 0.5, 0.1566], ["Si", 0.125, 0.125, 0.1175], ["Si", 0.375, 0.375, 0.1175], ["Si", 0.125, 0.625, 0.1175], ["Si", 0.375, 0.875, 0.1175], ["Si", 0.625, 0.125, 0.1175], ["Si", 0.875, 0.375, 0.1175], ["Si", 0.625, 0.625, 0.1175], ["Si", 0.875, 0.875, 0.1175], ["Si", 0.9984, 0.0011, 0.0804], ["Si", 0.2529, 0.2497, 0.0775], ["Si", 0.0025, 0.4966, 0.0777], ["Si", 0.2557, 0.7488, 0.0765], ["Si", 0.5009, 0.9941, 0.0776], ["Si", 0.7491, 0.254, 0.0808], ["Si", 0.4915, 0.5056, 0.0773], ["Si", 0.7563, 0.7443, 0.0788], ["Si", 0.1343, 0.3802, 0.0381], ["Si", 0.3736, 0.1187, 0.0384], ["Si", 0.1194, 0.8758, 0.0419], ["Si", 0.3771, 0.6282, 0.0321], ["Si", 0.6166, 0.3707, 0.0433], ["Si", 0.8842, 0.1388, 0.044], ["Si", 0.634, 0.8674, 0.0402], ["Si", 0.877, 0.6191, 0.0381], ["Si", 0.0243, 0.2381, 0.0017], ["Si", 0.2155, 0.0207, 0.0035], ["Si", 0.0293, 0.7257, 0.0027], ["Si", 0.2371, 0.5079, 0.9928], ["Si", 0.5297, 0.2172, 0.004], ["Si", 0.7479, 0.0212, 0.0103], ["Si", 0.5438, 0.7264, 0.9963], ["Si", 0.7278, 0.503, 0.0049], ["O", 0.0387, 0.3804, 0.5482], ["O", 0.2433, 0.0697, 0.9042], ["O", 0.5395, 0.7865, 0.9532], ["O", 0.6335, 0.6089, 0.991], ["O", 0.3498, 0.3886, 0.9835], ["Si", 0.701, 0.6144, 0.8096], ["O", 0.8212, 0.6938, 0.9249], ["O", 0.4477, 0.1571, 0.8738], ["O", 0.4662, 0.0125, 0.7642], ["O", 0.9591, 0.0234, 0.4361], ["O", 0.722, 0.0675, 0.6465], ["P", 0.6988, 0.1932, 0.6694], ["O", 0.7586, 0.5828, 0.8519], ["P", 0.2777, 0.9279, 0.5873], ["O", 0.3639, 0.6285, 0.7235], ["O", 0.3555, 0.82, 0.5856], ["Si", 0.5544, 0.383, 0.823], ["O", 0.7513, 0.751, 0.5357], ["O", 0.5954, 0.4056, 0.6015], ["Si", 0.7853, 0.0495, 0.93], ["O", 0.5727, 0.2472, 0.8031], ["O", 0.6512, 0.9253, 0.5865], ["O", 0.3593, 0.7878, 0.6643], ["P", 0.7177, 0.4175, 0.6172], ["P", 0.9181, 0.9235, 0.865], ["O", 0.6388, 0.3753, 0.8617], ["O", 0.5406, 0.6325, 0.6679], ["O", 0.1031, 0.6429, 0.493], ["O", 0.0107, 0.7741, 0.9576], ["O", 0.9706, 0.2937, 0.9608], ["O", 0.7428, 0.5452, 0.6384], ["O", 0.8272, 0.9912, 0.9708], ["O", 0.712, 0.4262, 0.4542], ["Si", 0.295, 0.51, 0.8292], ["O", 0.313, 0.8361, 0.7588], ["P", 0.3772, 0.9272, 0.66], ["O", 0.2332, 0.2219, 0.8546], ["P", 0.0389, 0.254, 0.5242], ["O", 0.1619, 0.995, 0.5005], ["O", 0.8842, 0.251, 0.7663], ["O", 0.093, 0.3923, 0.8849], ["P", 0.6952, 0.4598, 0.4941], ["Si", 0.4478, 0.7057, 0.694], ["O", 0.1324, 0.1317, 0.4031], ["O", 0.3183, 0.6218, 0.7992], ["O", 0.1196, 0.1276, 0.99], ["O", 0.849, 0.3879, 0.8241], ["O", 0.2502, 0.4883, 0.4657], ["Si", 0.3569, 0.3942, 0.4523], ["P", 0.3231, 0.1803, 0.887], ["O", 0.0149, 0.2388, 0.8272], ["O", 0.5058, 0.8206, 0.7208], ["O", 0.5761, 0.2059, 0.6851], ["O", 0.1364, 0.9305, 0.5747], ["P", 0.8381, 0.1284, 0.7405], ["Si", 0.8399, 0.3256, 0.9407], ["O", 0.5603, 0.8248, 0.8758], ["O", 0.5349, 0.0263, 0.4306], ["O", 0.429, 0.9669, 0.9233], ["Si", 0.1281, 0.3224, 0.8457], ["O", 0.6292, 0.361, 0.5207], ["O", 0.9587, 0.5475, 0.7267], ["O", 0.3509, 0.9809, 0.7011], ["O", 0.2536, 0.5614, 0.871], ["O", 0.6214, 0.9986, 0.8242], ["P", 0.0471, 0.6668, 0.7186], ["O", 0.3703, 0.8671, 0.4072], ["O", 0.8879, 0.022, 0.8969], ["Si", 0.6557, 0.7269, 0.4987], ["O", 0.0942, 0.2524, 0.4864], ["O", 0.181, 0.4208, 0.815], ["Si", 0.6564, 0.1247, 0.803], ["P", 0.8855, 0.2585, 0.8111], ["P", 0.4155, 0.9182, 0.7396], ["P", 0.5204, 0.2629, 0.5143], ["O", 0.8301, 0.8569, 0.4146], ["O", 0.2486, 0.8317, 0.9007], ["O", 0.8078, 0.1912, 0.7012], ["P", 0.1505, 0.591, 0.4576], ["O", 0.0514, 0.5252, 0.4317], ["O", 0.7678, 0.4144, 0.9695], ["O", 0.7305, 0.6286, 0.7149], ["O", 0.8925, 0.2406, 0.5299], ["O", 0.637, 0.7488, 0.8099], ["O", 0.5446, 0.7978, 0.5238], ["P", 0.8426, 0.6356, 0.7374], ["O", 0.2498, 0.9433, 0.9643], ["O", 0.4218, 0.335, 0.4905], ["O", 0.3114, 0.2791, 0.9205], ["O", 0.6992, 0.8098, 0.6514], ["O", 0.0325, 0.6111, 0.9058], ["O", 0.3036, 0.0432, 0.5603], ["O", 0.889, 0.3631, 0.4045], ["P", 0.8671, 0.9257, 0.453], ["Si", 0.65, 0.8617, 0.8406], ["Si", 0.6458, 0.0985, 0.4509], ["O", 0.5066, 0.9624, 0.6477], ["O", 0.1374, 0.6683, 0.7537], ["O", 0.6785, 0.7591, 0.4549], ["Si", 0.6515, 0.6688, 0.6382], ["O", 0.102, 0.6842, 0.6811], ["O", 0.2171, 0.6856, 0.4299], ["Si", 0.1517, 0.5203, 0.903], ["O", 0.7108, 0.0997, 0.7595], ["O", 0.1325, 0.6213, 0.0012], ["O", 0.7513, 0.0057, 0.4665], ["O", 0.4142, 0.4209, 0.8313], ["Si", 0.8857, 0.3841, 0.5475], ["O", 0.3025, 0.2838, 0.4273], ["O", 0.2062, 0.5057, 0.945], ["O", 0.4587, 0.4697, 0.4292], ["O", 0.7926, 0.8612, 0.8548], ["O", 0.28, 0.9807, 0.6321], ["O", 0.9869, 0.8197, 0.8884], ["O", 0.6346, 0.112, 0.9982], ["O", 0.9155, 0.8537, 0.4847], ["O", 0.6587, 0.9834, 0.9199], ["O", 0.469, 0.457, 0.9226], ["O", 0.9898, 0.9706, 0.8332], ["O", 0.7096, 0.1972, 0.4237], ["Si", 0.6521, 0.9398, 0.6324], ["O", 0.8339, 0.4044, 0.5906], ["Si", 0.6346, 0.7963, 0.562], ["O", 0.7715, 0.1968, 0.9321], ["P", 0.4144, 0.3577, 0.9447], ["O", 0.9323, 0.7531, 0.7316], ["O", 0.5047, 0.2534, 0.9582], ["O", 0.612, 0.4998, 0.798], ["O", 0.8481, 0.401, 0.9003], ["O", 0.0958, 0.1515, 0.5534], ["P", 0.2893, 0.9406, 0.9211], ["P", 0.1673, 0.0322, 0.5401], ["O", 0.8193, 0.4764, 0.518], ["Si", 0.2852, 0.6859, 0.7591], ["O", 0.7547, 0.3061, 0.6466], ["P", 0.9517, 0.7203, 0.9201], ["O", 0.6219, 0.5787, 0.502], ["O", 0.6039, 0.6929, 0.595], ["O", 0.5817, 0.1657, 0.4876], ["O", 0.4777, 0.2152, 0.5509], ["Si", 0.5512, 0.883, 0.9185], ["O", 0.823, 0.621, 0.7814], ["O", 0.7902, 0.1661, 0.8263], ["Si", 0.7715, 0.4398, 0.8634], ["O", 0.6207, 0.6259, 0.4021], ["O", 0.9306, 0.0334, 0.7403]]}, "structure_after_r2scan": {"lattice_angstrom": [[10.88, 0.0, 0.0], [0.0, 10.88, 0.0], [0.0, 0.0, 34.732]], "sites_fractional": [["Si", 0.0217, 0.036, 0.3904], ["Si", 0.2324, 0.2313, 0.3867], ["Si", 0.9813, 0.4804, 0.3892], ["Si", 0.2699, 0.7677, 0.3913], ["Si", 0.4704, 0.9736, 0.3896], ["Si", 0.7795, 0.2767, 0.3865], ["Si", 0.5253, 0.5207, 0.3886], ["Si", 0.7158, 0.7464, 0.4029], ["Si", 0.1259, 0.3785, 0.3508], ["Si", 0.3736, 0.1212, 0.3508], ["Si", 0.1205, 0.8754, 0.3556], ["Si", 0.3762, 0.6263, 0.3522], ["Si", 0.6296, 0.3788, 0.3507], ["Si", 0.8781, 0.1279, 0.3496], ["Si", 0.6211, 0.8701, 0.3548], ["Si", 0.8635, 0.6341, 0.3585], ["Si", 0.0028, 0.2523, 0.3114], ["Si", 0.2458, 0.9959, 0.3131], ["Si", 0.9956, 0.7476, 0.316], ["Si", 0.2519, 0.5022, 0.3128], ["Si", 0.5017, 0.2497, 0.3135], ["Si", 0.7472, 0.997, 0.3144], ["Si", 0.5008, 0.7504, 0.3128], ["Si", 0.7547, 0.5069, 0.3135], ["Si", 0.125, 0.125, 0.2741], ["Si", 0.375, 0.375, 0.2741], ["Si", 0.125, 0.625, 0.2741], ["Si", 0.375, 0.875, 0.2741], ["Si", 0.625, 0.125, 0.2741], ["Si", 0.875, 0.375, 0.2741], ["Si", 0.625, 0.625, 0.2741], ["Si", 0.875, 0.875, 0.2741], ["Si", 0.0, 0.0, 0.2349], ["Si", 0.25, 0.25, 0.2349], ["Si", 0.0, 0.5, 0.2349], ["Si", 0.25, 0.75, 0.2349], ["Si", 0.5, 0.0, 0.2349], ["Si", 0.75, 0.25, 0.2349], ["Si", 0.5, 0.5, 0.2349], ["Si", 0.75, 0.75, 0.2349], ["Si", 0.125, 0.375, 0.1958], ["Si", 0.375, 0.125, 0.1958], ["Si", 0.125, 0.875, 0.1958], ["Si", 0.375, 0.625, 0.1958], ["Si", 0.625, 0.375, 0.1958], ["Si", 0.875, 0.125, 0.1958], ["Si", 0.625, 0.875, 0.1958], ["Si", 0.875, 0.625, 0.1958], ["Si", 0.0, 0.25, 0.1566], ["Si", 0.25, 0.0, 0.1566], ["Si", 0.0, 0.75, 0.1566], ["Si", 0.25, 0.5, 0.1566], ["Si", 0.5, 0.25, 0.1566], ["Si", 0.75, 0.0, 0.1566], ["Si", 0.5, 0.75, 0.1566], ["Si", 0.75, 0.5, 0.1566], ["Si", 0.125, 0.125, 0.1175], ["Si", 0.375, 0.375, 0.1175], ["Si", 0.125, 0.625, 0.1175], ["Si", 0.375, 0.875, 0.1175], ["Si", 0.625, 0.125, 0.1175], ["Si", 0.875, 0.375, 0.1175], ["Si", 0.625, 0.625, 0.1175], ["Si", 0.875, 0.875, 0.1175], ["Si", 0.9974, 0.002, 0.0801], ["Si", 0.2509, 0.2513, 0.0769], ["Si", 0.0015, 0.4973, 0.0774], ["Si", 0.2542, 0.7491, 0.0761], ["Si", 0.4995, 0.9955, 0.0775], ["Si", 0.7489, 0.254, 0.0803], ["Si", 0.4915, 0.505, 0.0769], ["Si", 0.7553, 0.7451, 0.0789], ["Si", 0.1308, 0.381, 0.0365], ["Si", 0.3717, 0.1193, 0.0374], ["Si", 0.117, 0.8762, 0.0412], ["Si", 0.3744, 0.6275, 0.0313], ["Si", 0.6164, 0.3701, 0.042], ["Si", 0.8817, 0.1375, 0.0427], ["Si", 0.6319, 0.8675, 0.0402], ["Si", 0.8743, 0.6193, 0.0377], ["Si", 0.0213, 0.237, 0.0006], ["Si", 0.2115, 0.0221, 0.0028], ["Si", 0.0249, 0.7267, 0.0021], ["Si", 0.2334, 0.51, 0.9913], ["Si", 0.5287, 0.2163, 0.0029], ["Si", 0.7443, 0.0202, 0.0094], ["Si", 0.5416, 0.7259, 0.9973], ["Si", 0.7251, 0.505, 0.0039], ["O", 0.0146, 0.3862, 0.553], ["O", 0.2319, 0.0502, 0.8984], ["O", 0.5348, 0.7902, 0.9541], ["O", 0.6305, 0.609, 0.988], ["O", 0.345, 0.3884, 0.9807], ["Si", 0.6859, 0.6126, 0.8088], ["O", 0.8125, 0.6967, 0.9201], ["O", 0.4303, 0.1553, 0.8697], ["O", 0.4411, 0.0024, 0.7621], ["O", 0.9602, 0.0211, 0.4339], ["O", 0.6972, 0.07, 0.6457], ["P", 0.6716, 0.1914, 0.6707], ["O", 0.7506, 0.5812, 0.8497], ["P", 0.2627, 0.9417, 0.5836], ["O", 0.3338, 0.6239, 0.7177], ["O", 0.3485, 0.8402, 0.5819], ["Si", 0.5395, 0.3825, 0.8233], ["O", 0.7334, 0.7647, 0.5325], ["O", 0.5616, 0.4072, 0.6039], ["Si", 0.7745, 0.0525, 0.9293], ["O", 0.5604, 0.247, 0.8029], ["O", 0.6276, 0.9305, 0.5844], ["O", 0.3343, 0.7886, 0.6596], ["P", 0.6864, 0.4158, 0.6179], ["P", 0.9092, 0.9279, 0.864], ["O", 0.626, 0.3774, 0.8612], ["O", 0.5133, 0.6332, 0.6627], ["O", 0.1039, 0.6349, 0.4919], ["O", 0.9961, 0.7791, 0.957], ["O", 0.966, 0.2922, 0.9592], ["O", 0.7187, 0.547, 0.6362], ["O", 0.8191, 0.9888, 0.9685], ["O", 0.7247, 0.4355, 0.4556], ["Si", 0.2777, 0.5058, 0.8267], ["O", 0.2841, 0.8278, 0.7542], ["P", 0.3526, 0.9284, 0.6573], ["O", 0.2143, 0.2186, 0.8559], ["P", 0.0212, 0.2693, 0.5247], ["O", 0.1483, 0.0127, 0.4968], ["O", 0.8703, 0.2428, 0.7664], ["O", 0.0826, 0.3985, 0.8842], ["P", 0.6888, 0.4728, 0.494], ["Si", 0.4199, 0.7031, 0.6894], ["O", 0.1299, 0.1332, 0.4011], ["O", 0.2968, 0.6118, 0.7938], ["O", 0.117, 0.1281, 0.9871], ["O", 0.8307, 0.3854, 0.8217], ["O", 0.2545, 0.4934, 0.4599], ["Si", 0.3571, 0.3922, 0.4496], ["P", 0.3082, 0.169, 0.8863], ["O", 0.9989, 0.2386, 0.8278], ["O", 0.4776, 0.8153, 0.717], ["O", 0.5485, 0.1969, 0.6865], ["O", 0.1232, 0.9341, 0.5698], ["P", 0.8176, 0.1249, 0.7408], ["Si", 0.8353, 0.3265, 0.9401], ["O", 0.5556, 0.8181, 0.8764], ["O", 0.5336, 0.0361, 0.4279], ["O", 0.4202, 0.9629, 0.9207], ["Si", 0.1141, 0.3213, 0.8465], ["O", 0.6185, 0.3734, 0.5195], ["O", 0.9264, 0.5633, 0.7174], ["O", 0.325, 0.9775, 0.6987], ["O", 0.2393, 0.5658, 0.8672], ["O", 0.6039, 0.9946, 0.8237], ["P", 0.0191, 0.681, 0.7153], ["O", 0.3703, 0.8714, 0.4059], ["O", 0.8746, 0.0272, 0.8946], ["Si", 0.6405, 0.7386, 0.4947], ["O", 0.0895, 0.278, 0.4892], ["O", 0.1652, 0.4136, 0.8134], ["Si", 0.6408, 0.1228, 0.8048], ["P", 0.8705, 0.2554, 0.8114], ["P", 0.3885, 0.911, 0.737], ["P", 0.5185, 0.2659, 0.512], ["O", 0.8321, 0.8535, 0.4137], ["O", 0.2446, 0.8156, 0.9022], ["O", 0.7814, 0.1905, 0.7019], ["P", 0.1509, 0.5939, 0.455], ["O", 0.0521, 0.5333, 0.4282], ["O", 0.7658, 0.4234, 0.9664], ["O", 0.7011, 0.6525, 0.7127], ["O", 0.8739, 0.2564, 0.5256], ["O", 0.627, 0.749, 0.809], ["O", 0.5259, 0.805, 0.5199], ["P", 0.8149, 0.6473, 0.7344], ["O", 0.2425, 0.9439, 0.9628], ["O", 0.4142, 0.3321, 0.4894], ["O", 0.2984, 0.252, 0.9234], ["O", 0.6733, 0.8117, 0.6486], ["O", 0.0271, 0.6184, 0.9049], ["O", 0.2819, 0.0617, 0.5586], ["O", 0.8891, 0.3679, 0.402], ["P", 0.8658, 0.927, 0.4511], ["Si", 0.6406, 0.8595, 0.8411], ["Si", 0.6466, 0.1054, 0.4478], ["O", 0.4822, 0.9644, 0.6456], ["O", 0.1105, 0.6592, 0.7495], ["O", 0.6661, 0.7709, 0.4514], ["Si", 0.6275, 0.6712, 0.6344], ["O", 0.0752, 0.7158, 0.6791], ["O", 0.2137, 0.6972, 0.4299], ["Si", 0.1447, 0.5262, 0.902], ["O", 0.693, 0.0963, 0.7607], ["O", 0.1293, 0.6261, 0.9953], ["O", 0.7505, 0.0105, 0.4631], ["O", 0.3979, 0.4185, 0.8281], ["Si", 0.8622, 0.3911, 0.5488], ["O", 0.3002, 0.2814, 0.4256], ["O", 0.2048, 0.5047, 0.9425], ["O", 0.4677, 0.4577, 0.4276], ["O", 0.7856, 0.8639, 0.8518], ["O", 0.2571, 0.9868, 0.6296], ["O", 0.9796, 0.8265, 0.8875], ["O", 0.6324, 0.1108, 0.9948], ["O", 0.9103, 0.8588, 0.4842], ["O", 0.6492, 0.9869, 0.9167], ["O", 0.4427, 0.4347, 0.9136], ["O", 0.9795, 0.9747, 0.8316], ["O", 0.7106, 0.2058, 0.4216], ["Si", 0.6278, 0.943, 0.6303], ["O", 0.7986, 0.3904, 0.5908], ["Si", 0.6141, 0.8037, 0.5583], ["O", 0.7634, 0.1999, 0.9307], ["P", 0.4026, 0.3464, 0.9425], ["O", 0.9081, 0.7636, 0.7324], ["O", 0.5025, 0.2538, 0.9567], ["O", 0.5958, 0.4991, 0.7975], ["O", 0.8422, 0.3963, 0.8978], ["O", 0.0669, 0.1551, 0.552], ["P", 0.2815, 0.93, 0.9204], ["P", 0.1474, 0.0438, 0.5369], ["O", 0.8029, 0.4962, 0.5225], ["Si", 0.2587, 0.6773, 0.7548], ["O", 0.7218, 0.3091, 0.6491], ["P", 0.9435, 0.7254, 0.9192], ["O", 0.6093, 0.5891, 0.4984], ["O", 0.5867, 0.6959, 0.5907], ["O", 0.5873, 0.1765, 0.485], ["O", 0.4826, 0.2122, 0.5485], ["Si", 0.5452, 0.8822, 0.9188], ["O", 0.8013, 0.6139, 0.7773], ["O", 0.7762, 0.1624, 0.8267], ["Si", 0.7601, 0.4392, 0.863], ["O", 0.6226, 0.6231, 0.4018], ["O", 0.908, 0.0289, 0.7366]]}, "definitions": "The barrier for holes is the channel's valence edge less the insulator's, and that for electrons is the insulator's conduction edge less the channel's. By our own rule, the glass's valence edge passes over one filled level for every 20 anions, which in oxides usually puts it 0.2 to 0.7 eV under the highest, and with nitrogen can put it further. Its conduction edge passes over up to as many empty levels that are spread over fewer than ten atoms.", "run_times": ["r²SCAN and HSE06 on the channel's crystal in our DFT code (8 atoms): 26 s on 16 vCPUs (Intel Xeon).", "melt, quench and vibrations of the glass with PET-MAD, 6 runs (117 atoms): 1,514 to 3,008 s each on 4 vCPUs (AMD EPYC, Intel Xeon).", "r²SCAN relaxation of the glass in our DFT code, 6 runs (117 atoms): 183 to 1,057 s each on 16 vCPUs (AMD EPYC).", "levels of the glass in our DFT code, once with HSE06 and twice with dielectric-dependent PBE0, 6 runs (117 atoms): 254 to 480 s each on 16 vCPUs (AMD EPYC).", "melt and quench of the insulator on the channel with PET-MAD, 10 runs (234 atoms): 534 to 1,705 s each on 16 vCPUs (AMD EPYC, Intel Xeon).", "r²SCAN relaxation of the stack in our DFT code, 10 runs (234 atoms): 142 to 452 s each on 16 vCPUs (AMD EPYC, Intel Xeon)."]}